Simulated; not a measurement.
{"formula": "BaGaSbF", "space_group": "P4/nmm", "property": "electric field gradients and quadrupole couplings", "method": {"name": "r²SCAN+rVV10", "program": "dft", "known_error": "In our tests on 74 crystals, 83 quadrupole couplings of various elements lay typically 10% from the measured ones, and within 25% four times in five, though small ones can be far off."}, "notes": ["The gradients are for atoms at rest. Vzz is the tensor's principal value of largest size. A coupling is the size of eQVzz/h, for the isotope's tabulated quadrupole moment Q (Stone, IAEA, INDC(NDS)-0833, 2021).", "Spin–orbit coupling is left out, which can move the gradients at and beside Sb. In our tests it moved some heavy elements' by next to nothing, and Bi's in Bi₂Se₃ by over half."], "caution": "Some of these results are doubtful; see the notes after them.", "structure": {"origin_choice": 2, "cell": {"a": 4.839, "c": 8.3}, "sites": [["Ba", "2c", 0.25, 0.25, 0.3567], ["Ga", "2a", 0.75, 0.25, 0], ["Sb", "2c", 0.25, 0.25, 0.8366], ["F", "2b", 0.75, 0.25, 0.5]], "relaxed_in": "r²SCAN+rVV10", "starting_structure": "a calculated one from the Alexandria database"}, "values": {"sites": {"Ba": {"Vzz_1e21_V_per_m2": 7.04, "asymmetry": 0.0, "isotope": "137Ba", "quadrupole_coupling_size_MHz": 40.2, "highest_NQR_line_MHz": 20.1}, "Ga": {"Vzz_1e21_V_per_m2": -1.95, "asymmetry": 0.0, "isotope": "69Ga", "quadrupole_coupling_size_MHz": 8.05, "highest_NQR_line_MHz": 4.02}, "Sb": {"Vzz_1e21_V_per_m2": -15.6, "asymmetry": 0.0, "Vzz_axis": "along c", "isotope": "121Sb", "quadrupole_coupling_size_MHz": 205, "highest_NQR_line_MHz": 61.5}, "F": {"Vzz_1e21_V_per_m2": -1.57, "asymmetry": 0.0}}}, "ground_state": {"method": "r²SCAN+rVV10", "program": "dft", "energy_above_hull_meV_per_atom": 59, "magnetic_order": "none"}, "notes_on_the_results": {"notes": ["By Löwdin's projections, Sb's p orbital along the axis of Vzz holds 1.29 electrons, and the two across it 1.09 each on average. These counts move charge from anions to cations, so they compare only between sites with like neighbours, and to about 0.03 electron. In our tests such counts followed large changes of a gradient, but not always those of about 10%.", "At Ba, Ga and F, a coarser mesh of k-points may change the gradient by up to a quarter, or by 0.04 × 10²¹ V/m² where it is small."]}, "run_times": {"this_property": ["r²SCAN+rVV10 single point with electric field gradients, 2 runs (8 atoms): 10 s (968 k-points) and 13 s (2,016 k-points) on 16 vCPUs (AMD EPYC).", "r²SCAN+rVV10 single point (8 atoms, 432 k-points): 25 s on 4 vCPUs (Intel Xeon).", "Together these used 7.8 vCPU-minutes."]}}